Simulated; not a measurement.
{"formula": "Cu6Au3Ge", "space_group": "P2_1/m", "property": "Bader charges", "method": {"name": "r²SCAN, with Bader's analysis of the density", "program": "our DFT code", "known_error": "In our tests on over 100 crystals, our DFT code's and VASP's mean charges of an element differed by 0.01 e in the median, and by about 0.3 e at most, in perchlorates, where our DFT code's match a calculation with all the electrons."}, "notes": ["Sites are numbered by element in the order of the structure's list, and are given only where an element's atoms differ by 0.05 e or more.", "A Bader charge is not an oxidation state: in a salt it's usually smaller, and in an alloy it also counts how the atoms share the space.", "Our own script averages the atoms' charges, and gives any maximum of the density on a bond between two like atoms of a non-metal or metalloid to those atoms.", "Electrons between the atoms, as in an electride, count as an atom's unless the density has a maximum there.", "The values leave out spin–orbit coupling."], "structure": {"cell": {"a": 7.148, "b": 4.411, "c": 9.411, "beta": 111.54}, "sites": [["Cu", "2e", -0.0009, 0.25, 0.3205], ["Cu", "2e", 0.1879, 0.25, 0.1315], ["Cu", "2e", 0.387, 0.25, 0.9266], ["Cu", "2e", 0.6002, 0.25, 0.7232], ["Cu", "2e", 0.7817, 0.25, 0.5381], ["Cu", "2e", 0.9936, 0.25, 0.8298], ["Au", "2e", 0.1725, 0.25, 0.6221], ["Au", "2e", 0.5829, 0.25, 0.225], ["Au", "2e", 0.7942, 0.25, 0.0207], ["Ge", "2e", 0.3786, 0.25, 0.4207]], "relaxed_in": "r²SCAN", "starting_structure": "a calculated one from the Alexandria database"}, "values": {"mean_charges_e": {"Cu": 0.22, "Au": -0.47, "Ge": 0.07}, "charges_of_unlike_sites_e": {"Cu1": 0.24, "Cu2": 0.21, "Cu3": 0.31, "Cu4": 0.2, "Cu5": 0.19, "Cu6": 0.19, "Au1": -0.47, "Au2": -0.42, "Au3": -0.53}, "mean_basin_volumes_Å3": {"Cu": 11.3, "Au": 18.4, "Ge": 14.8}}, "ground_state": {"method": "r²SCAN", "program": "our DFT code", "energy_above_hull_meV_per_atom": 43, "magnetic_order": "none"}, "run_times": {"this_property": ["Our DFT code, r²SCAN single point with Bader charges (20 atoms, 324 k-points): 66 s on 16 vCPUs (Intel Xeon)."]}}